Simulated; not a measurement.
{"formula": "Sr2CaWO6", "space_group": "P2_1/c", "property": "point defect", "of": {"defect": "Ni on W's site"}, "method": {"name": "DD-RSH-CAM supercell at one k-point, with the atoms held where r²SCAN left them after a search in PBEsol, and corrected for its size", "program": "VASP 6.6.1, with our DFT code for the band gap and the permittivities, and pydefect 0.10.1 for the correction", "known_error": "Only four levels of V to Ni in semiconductors were checked, which were 0.5 eV from measured ones on average and up to 1.2."}, "notes": ["Charges from +4 to −4 were calculated, in a supercell of 80 atoms whose images lie 11.5 Å apart. There, at one mean-value k-point, away from Γ, VASP relaxed 44 defect structures with PBEsol, and then, with r²SCAN, the best at each charge that the defect held. A relaxation stops, often at its first step in the second functional, once it is predicted to gain under 4 meV more in the first or 8 meV in the second, and that gain is counted. One that runs out of steps may have up to 50 meV left. The size correction (after Kumagai and Oba) uses a static permittivity of 19 to 21 by axis.", "Only the nearest neighbours are listed, so longer bonds may be left out.", "The remaining notes are on the crystal's structure and ground state.", "In a wide-gap oxide of Ti, V, Nb, Ta, Mo or W, the gap in r²SCAN is typically 0 to 15% below the measured edge of absorption, by our tests."], "caution": "Some of these results are doubtful; see the notes after them.", "structure": {"cell": {"a": 5.759, "b": 5.876, "c": 10.026, "beta": 125.22}, "sites": [["Sr", "4e", 0.2391, 0.0426, 0.7485], ["Ca", "2a", 0, 0, 0], ["W", "2d", 0.5, 0, 0.5], ["O", "4e", 0.1918, 0.1874, 0.4602], ["O", "4e", 0.2691, 0.7325, 0.4524], ["O", "4e", 0.3557, 0.0271, 0.2733]], "relaxed_in": "r²SCAN", "starting_structure": "a measured one from the Crystallography Open Database"}, "values": {"host_band_gap_eV": 6.0, "stable_charges": null, "transition_levels": [{"charges": "+3/+1", "above_valence_band_eV": null, "below_conduction_band_eV": null}, {"charges": "+1/-1", "above_valence_band_eV": 2.7, "below_conduction_band_eV": 3.3}, {"charges": "-1/-2", "above_valence_band_eV": 2.84, "below_conduction_band_eV": 3.16}, {"charges": "-2/-3", "above_valence_band_eV": 2.87, "below_conduction_band_eV": 3.13}, {"charges": "-3/-4", "above_valence_band_eV": 3.67, "below_conduction_band_eV": 2.33}]}, "ground_state": {"method": "r²SCAN", "program": "our DFT code", "energy_above_hull_meV_per_atom": 0, "magnetic_order": "none"}, "notes_on_the_results": {"notes": ["VASP then ran DD-RSH-CAM on ten of the defect's structures and on the perfect cell, with the atoms held. Those are the states that were stable in r²SCAN or might become so, with any other spin that lay lowest in PBEsol but that neither of the two could hold, and the hybrid hasn't tested any other charge. The valence-band top is the perfect cell's highest level, moved by r²SCAN's step from its k-point to the true top, and the gap of 6.0 eV is DD-RSH-CAM's by our DFT code. These values leave out spin–orbit coupling, which narrows the ground state's gap by 0.04 eV. DD-RSH-CAM's share of exact exchange falls from 100% at short range to 25% at long range, which is the inverse of the crystal's electronic permittivity, and is half way between at 0.3 Å. Where a band edge is made of d levels whose shell isn't full, DD-RSH-CAM's gap can be far too wide: by 1 to 3 eV in the monoxides from MnO to NiO (Liu et al., 2020, J. Phys.: Condens. Matter 32, 015502). In our tests it is 0.7 eV too wide in TiO₂, whose shell is empty, and in LiCoO₂, whose cobalt has no moment, it is 6.5 eV where HSE06 gives 4.2.", "The study in r²SCAN has these doubts. At a charge of +2, but for the move of the valence-band top to HSE06's, holes are bound hardly more deeply than in the perfect crystal, if at all, and may lie on the host. So that charge isn't counted. By this method a hole also traps itself in the perfect crystal, by 0.88 eV, so no more than the rest of its depth binds it to the defect. Whether a charge more positive than +1 is stable isn't known, since that turns on an energy that this method can't give. The hybrid ran only on its structures, so a level beside a charge of +2 isn't settled here either.", "As the Fermi level rises through the gap, the defect's charge seems to go from +3 to +1, then −1, then −2, then −3, then −4. (+3/+1) isn't settled, and came out 1.50 eV above the valence-band top and 4.50 eV below the conduction-band bottom. It takes more than one electron at once (negative U), and there the charge +2 lies 3.15 eV higher. (+1/−1) lies 2.70 eV above the valence-band top and 3.30 eV below the conduction-band bottom. It takes more than one electron at once (negative U), and there the charge 0 lies 0.28 eV higher. (−1/−2) lies 2.84 eV above the valence-band top and 3.16 eV below the conduction-band bottom. (−2/−3) lies 2.87 eV above the valence-band top and 3.13 eV below the conduction-band bottom. (−3/−4) lies 3.67 eV above the valence-band top and 2.33 eV below the conduction-band bottom.", "Counting from the valence-band top, the study from r²SCAN's energies, in HSE06's gap of 4.6 eV, has (+3/+2) at 0.15 eV; (+2/+1) at 0.35 eV; (+1/−1) unsettled at 1.22 eV; (−1/−2) at 1.70 eV; (−2/−3) at 3.76 eV; (−3/−4) at 4.15 eV. That puts (+3/+2) 4.48 eV, (+2/+1) 4.28 eV, (−1/−2) 2.93 eV, (−2/−3) 0.86 eV and (−3/−4) 0.48 eV below HSE06's conduction-band bottom. That study's energy at a charge of −1 isn't plain r²SCAN's, whose self-interaction tends to spread a carrier. The trapped hole's energy is taken from its orbital, as calculated in the same structure without that carrier. Not all of that study's levels are settled.", "At a charge of −4, with two unpaired electrons and 89% of the atoms' spin on one Ni, it has 6 O at 2.07 Å, where W had 6 O at 1.93 Å. At a charge of −3, with one unpaired electron and 69% of the atoms' spin on one Ni, it has 6 O at 1.92 to 2.09 Å, where W had 6 O at 1.93 Å. At a charge of −2, it has 6 O at 1.91 Å, where W had 6 O at 1.93 Å. At a charge of −1, with one unpaired electron and 56% of the atoms' spin on one Ni and one O, it has 6 O at 1.89 Å, where W had 6 O at 1.93 Å. At a charge of +1, with one unpaired electron and 59% of the atoms' spin on one Ni and one O, it has 6 O at 1.82 to 1.92 Å, where W had 6 O at 1.93 Å, and 2 O atoms have moved 0.6 to 0.8 Å off their sites, and two O have formed a bond of 1.46 Å.", "At a charge of +3 the run of a structure that isn't among the stable ones in r²SCAN didn't finish soundly, and is left out.", "At a charge of +3, DD-RSH-CAM leaves a force of 3.1 eV/Å, net of any in the perfect cell, on an atom, so that state might gain up to some tenths of an eV by relaxing. With self-interaction taken out, the study in r²SCAN traps a hole 1.70 eV from the valence-band top, at a charge of −1. Methods can differ by half an eV or more on such a carrier, even on one structure.", "At a charge of −4 at least one starting structure didn't settle, or rearranged the whole cell, and is left out. Where Ni has a partly filled d or f shell, its levels are less sure, since its structures and spins come from semilocal functionals, and a hybrid too can misplace such a shell. At a charge of +3 a state with one unpaired electron lay lowest in PBEsol, but had some of its charge in a band. So the one that was kept, with five unpaired electrons, may be an excited state, and that charge more stable than it seems.", "The charge −2 is stable by only 0.02 eV, which is within this method's error, so it may not be stable at all. In the study in r²SCAN, the last electron at a charge of −4 is bound hardly more deeply, if at all, than one that traps itself in the perfect crystal, which gains 0.39 eV with its self-interaction avoided. So it may belong or pass to the host, and that charge may not be stable."]}, "run_times": {"this_property": ["Our DFT code, r²SCAN DFPT permittivity and Born charges with their ground state (20 atoms, 36 k-points, further k-points of its own for the field's response): 23 s on 16 vCPUs (AMD EPYC).", "Our DFT code, RPA@r²SCAN dielectric matrix at one q-point with its ground state (20 atoms, 2 k-points, 1,156 empty bands, 150 eV screening cutoff): 34 s on 16 vCPUs (AMD EPYC).", "Our DFT code, DD-RSH-CAM single point (20 atoms, 24 k-points): 67 s on 16 vCPUs (AMD EPYC).", "Our DFT code, DD-RSH-CAM's screened stand-in single point with band energies (20 atoms, 24 k-points, bands at 5 k-points): 2.3 min on 16 vCPUs (AMD EPYC).", "Our DFT code, r²SCAN single point (20 atoms, 36 k-points): 10 s on 4 vCPUs (Intel Xeon).", "Our DFT code, HSE06 single point with band energies (20 atoms, 24 k-points, bands at 5 k-points): 2.0 min on 16 vCPUs (AMD EPYC).", "Our DFT code, r²SCAN single point with band energies (20 atoms, 64 k-points, bands at 4 k-points): 17 s on 4 vCPUs (AMD EPYC).", "Our DFT code, r²SCAN DFPT Γ-point phonons, permittivity and Born charges with their ground state (20 atoms, 36 k-points, further k-points of its own for the field's response): 57 s on 16 vCPUs (AMD EPYC).", "pydefect, finite-size charge corrections, 62 runs: 2 to 4 s each on 4 vCPUs, summing to 2.4 min.", "Its runs, timed or not, include those on the perfect crystal, and the semilocal search for the defect's structures."]}}